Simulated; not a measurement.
{"formula": "DyMgIn", "space_group": "P-62m", "property": "Seebeck coefficient against doping and temperature", "of": {"carriers": "holes"}, "method": {"name": "Boltzmann equation at a constant relaxation time, on r²SCAN's bands with spin–orbit coupling", "program": "VASP 6.6.1 and BoltzTraP2 26.3.1", "known_error": "In our tests on six undoped semimetals at 300 K, it had the wrong sign in four, and missed the measured coefficients by 9 to 177 μV/K. In later tests with our DFT code on ScAs and WSi₂, whose bands overlap by over 1 eV, it had the right signs, and missed their small coefficients by up to 7 μV/K. Our only test on a doped crystal whose bands overlap by over 0.1 eV in r²SCAN was Cu₃SbSe₄, which is really a semiconductor, and there it missed measured coefficients by up to 340 μV/K."}, "notes": ["The bands are VASP's, with its own PAW files, since our DFT code can't give spin–orbit coupling with the PAW files that we made to hold 4f in the core. So their gap without the coupling can differ from the ground state's.", "Each mass is that of one parabolic band with as many holes and the same conductivity or Seebeck coefficient. Those are of the holes alone, and count the undoped crystal's own among them.", "The values without an axis are for grains of all orientations side by side.", "While one sign of carrier conducts, the coefficient depends on how the relaxation time changes with energy, and not on its length. The second set of values has scattering in proportion to the density of states, which in doped crystals missed measurements by more, nearly always falling short, and sometimes had the wrong sign. Among undoped semimetals it had the measured sign in CoSi, NbP, NbAs, TaAs and ScAs, but on r²SCAN's bands not in Fe₂VAl.", "Doping only moves the Fermi level in the static crystal's bands, which is crude at 10²¹ per cm³. Phonon drag and polarons are left out, and whether the crystal can be so doped or so heated isn't calculated.", "The remaining notes are on the crystal's structure and ground state.", "Dy is calculated as trivalent, with its 4f electrons held in the core, so their moment and levels are left out. Its PAW file is pslibrary's, regenerated with an added f projector that was set by agreement with VASP."], "caution": "Some of these results are doubtful; see the notes after them.", "structure": {"cell": {"a": 7.496, "c": 4.658}, "sites": [["Dy", "3f", 0.4348, 0, 0], ["Mg", "3g", 0.7587, 0, 0.5], ["In", "1a", 0, 0, 0], ["In", "2d", "1/3", "2/3", 0.5]], "relaxed_in": "r²SCAN", "starting_structure": "a calculated one from the Materials Project"}, "values": {"net_doping_per_cm3": [1e+18, 1e+19, 1e+20, 1e+21], "seebeck_coefficient_microvolt_per_K": {"300 K": [-15, -15, -15, 23], "600 K": [-27, -27, -25, 33], "900 K": [-28, -28, -24, 33]}, "seebeck_coefficient_with_scattering_by_density_of_states_microvolt_per_K": {"300 K": [6, 6, 4, -15], "600 K": [10, 9, 6, -23], "900 K": [9, 8, 6, -21]}, "seebeck_coefficient_by_axis_microvolt_per_K": {"a": {"300 K": [-6, -6, -5, 18], "600 K": [-15, -14, -12, 31], "900 K": [-20, -20, -15, 37]}, "c": {"300 K": [-22, -22, -23, 30], "600 K": [-36, -36, -37, 34], "900 K": [-34, -34, -32, 30]}}, "conductivity_over_relaxation_time_1e18_per_ohm_m_s": {"300 K": [61, 61, 59, 51], "600 K": [61, 61, 59, 55], "900 K": [63, 63, 62, 61]}, "conductivity_over_relaxation_time_by_axis_1e18_per_ohm_m_s": {"a": {"300 K": [40, 40, 39, 41], "600 K": [41, 41, 40, 43], "900 K": [44, 43, 43, 46]}, "c": {"300 K": [100, 100, 97, 70], "600 K": [100, 100, 97, 78], "900 K": [100, 100, 99, 90]}}, "undoped_seebeck_coefficient_microvolt_per_K": {"300 K": -15, "600 K": -27, "900 K": -28}, "undoped_seebeck_coefficient_with_scattering_by_density_of_states_microvolt_per_K": {"300 K": 6, "600 K": 10, "900 K": 9}, "undoped_seebeck_coefficient_by_axis_microvolt_per_K": {"a": {"300 K": -6, "600 K": -15, "900 K": -20}, "c": {"300 K": -22, "600 K": -36, "900 K": -34}}, "undoped_conductivity_over_relaxation_time_1e18_per_ohm_m_s": {"300 K": 61, "600 K": 61, "900 K": 63}, "undoped_conductivity_over_relaxation_time_by_axis_1e18_per_ohm_m_s": {"a": {"300 K": 40, "600 K": 41, "900 K": 44}, "c": {"300 K": 100, "600 K": 100, "900 K": 100}}, "undoped_carriers_of_each_sign_per_cm3": {"300 K": 3.3e+20, "600 K": 3.7e+20, "900 K": 4.6e+20}, "fermi_level_below_the_valence_band_top_eV": {"300 K": [0.5, 0.5, 0.52, 0.73], "600 K": [0.51, 0.51, 0.53, 0.71], "900 K": [0.52, 0.52, 0.54, 0.69]}, "conductivity_mass_in_electron_masses": {"300 K": [0.37, 0.37, 0.38, 0.56], "600 K": [0.39, 0.4, 0.41, 0.57], "900 K": [0.44, 0.45, 0.46, 0.6]}, "seebeck_mass_in_electron_masses": {"300 K": [0.38, 0.38, 0.39, 0.93], "600 K": [0.42, 0.42, 0.44, 0.97], "900 K": [0.54, 0.54, 0.57, 0.98]}, "highest_power_factor_over_relaxation_time_1e10_W_per_m_K2_s": {"300 K": 2.8, "600 K": 5.9, "900 K": 6.8}, "doping_at_that_power_factor_per_cm3": {"300 K": 1e+21, "600 K": 1e+21, "900 K": 1e+21}, "seebeck_coefficient_at_that_power_factor_microvolt_per_K": {"300 K": 23, "600 K": 33, "900 K": 33}, "overlap_of_these_bands_eV": 0.69}, "ground_state": {"method": "r²SCAN", "program": "our DFT code", "energy_above_hull_meV_per_atom": 0, "magnetic_order_without_4f_moments": "none"}, "notes_on_the_results": {"notes": ["The undoped crystal's own electrons and holes change the coefficient by 10 μV/K or more up to 10²⁰ per cm³ at 300 K, up to 10²¹ at 600 K and up to 10²¹ at 900 K, and the second set's often at heavier doping and lower temperature too. Those values, of which some even have their sign reversed, hang on the overlap, and on giving electrons and holes the same relaxation time. r²SCAN can close a real gap. In our DFT code and without spin–orbit coupling, HSE06 gives these bands no gap.", "The bands have an overlap of 0.69 eV, against an overlap of 0.70 eV without spin–orbit coupling. A narrow gap or an overlap can change much with the method, and these results with it. The 4f electrons of Dy are held in the core. That leaves out their moments, which would scatter the carriers, and their levels, which may lie in the gap and trap them.", "Within 0.3 eV of their top, the valence bands have maxima at Γ (one valley) and at Γ (one valley, 0.03 eV lower).", "BoltzTraP2 interpolated the bands from 633 k-points that symmetry leaves distinct, and misses further points in and around the overlap by about 2 meV.", "If the real crystal has a gap, even HSE06 may leave it too narrow or closed, since the structure was relaxed without one, which can move the bonds that set it.", "The undoped values hang on the overlap, and the coefficient above all on the assumption that electrons and holes have the same relaxation time. At 300, 600 and 900 K the two sets disagree even in its sign, so the bands alone don't settle it.", "The highest power factor is sought among the dopings of 10¹⁷ to 10²¹ per cm³ that give the coefficient the carriers' own sign, and leave the Fermi level within 0.5 eV of the overlap. At 300, 600 and 900 K it is still rising at one of those limits. At 300, 600 and 900 K its coefficient is under 100 μV/K in size, so the carriers' own conduction of heat would leave a poor thermoelectric.", "The remaining notes are on the crystal's structure and ground state.", "Learned potentials relaxed some other structures of this formula and put them higher, and DFT didn't calculate them, so one may still be lower."]}, "run_times": {"this_property": ["VASP, r²SCAN single point, 2 runs (9 atoms): 77 s (36 k-points, light settings) and 3.2 min (243 k-points) on 4 vCPUs (AMD EPYC).", "VASP, r²SCAN single point with band energies (9 atoms, 243 k-points, bands at 278 k-points): 8.0 min on 16 vCPUs (Intel Xeon).", "VASP, r²SCAN+SOC single point with band energies, 4 runs (9 atoms, 324 k-points): from 18 min (bands at 25 k-points) to 70 min (bands at 256 k-points) on 16 vCPUs, summing to 3.3 h.", "BoltzTraP2, band interpolation and Boltzmann transport (9 atoms, 24 bands, 633 irreducible k-points): 18 s on 4 vCPUs (AMD EPYC).", "BoltzTraP2, band interpolation and search for valleys (9 atoms, 24 bands, 633 irreducible k-points): 13 s on 4 vCPUs (AMD EPYC).", "Together these used 55 vCPU-hours."]}}